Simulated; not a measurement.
{"formula": "Cr", "space_group": "Im-3m", "property": "dilute substitutional solute", "of": {"solute": "Zr"}, "method": {"name": "r²SCAN supercell, relaxed in a fixed cell and corrected for its strain", "program": "dft", "known_error": "In pure non-magnetic metals, plain r²SCAN missed 22 measured heats of solution by 0.13 eV on average and up to 0.5, 32 changes of volume by 0.6 Å³ and up to 3.8, with transition metals' the worst, and 18 bindings with a vacancy by 0.07 eV and up to 0.2, and all three heats at saturation were 0.3 to 0.7 eV too high; no magnet was checked in this functional."}, "notes": ["Those differ slightly, which adds to the error of any difference between the runs, and can by itself fail a check.", "One atom of Zr took the place of one of Cr in an antiferromagnetic supercell of 64 atoms that repeats every 10.3 Å, and the atoms were relaxed in the fixed cell.", "No site between the atoms was calculated. Each relaxation kept its starting symmetry, so a lower form with less would have been missed. Zero-point motion and the entropy of vibrations are left out.", "The remaining notes are on the crystal's structure and ground state.", "r²SCAN can give a metal moments that are too large, or that the real one lacks, and can choose the wrong order.", "r²SCAN's large moments on Cr made several metals' volumes over 5% too large in our tests."], "caution": "The crystal's structure or ground state is in some doubt; see the notes after the results.", "values": {"replaces": "Cr", "heat_of_solution_from_its_element_eV": 1.84, "heat_of_solution_at_saturation_eV": 1.84, "change_of_volume_Å3_per_solute_atom": 12.3, "solute_moment_μB": 0.3}, "structure": {"cell": {"a": 2.961}, "sites": [["Cr", "2a", 0, 0, 0]], "relaxed_in": "r²SCAN", "starting_structure": "a measured one from the Crystallography Open Database"}, "ground_state": {"method": "r²SCAN", "program": "dft", "energy_above_hull_meV_per_atom": 0, "magnetic_order": "antiferromagnetic"}, "notes_on_the_results": {"notes": ["Its heat of solution is 1.84 eV, counted from ω-Zr (space group P6/mmm, lower in r²SCAN than its usual form). None of the compounds of Zr that were calculated would form first, so the heat at saturation is the same. The higher that is, the less dissolves.", "Relaxing moves the nearest atoms: 14 Cr by 0.06 Å outwards on average. By the cell's stress and the host's bulk modulus, each atom of Zr would swell the crystal by 12.3 Å³, or 95% of a mean atom's volume. For the fixed cell's strain, 0.04 eV has been taken off its energy there. For so large a misfit, larger cells changed the heats by up to 0.2 eV in our tests. The Zr has a moment of 0.32 μB. A real solute's may fluctuate or be screened, which this calculation can't show, and its size and heat depend on it.", "The remaining notes are on the crystal's structure and ground state.", "Its volume ends 8% larger than in the measured structure from which it began, which is beyond the usual error.", "Learned potentials relaxed some other structures of this formula and put them higher, and DFT didn't calculate them, so one may still be lower."]}, "run_times": {"this_property": ["Choice of a supercell: 4 s on 16 vCPUs (AMD EPYC).", "r²SCAN single point, 3 runs (2 atoms, 6,912 k-points, spin-polarised): 6 to 7 s each on 4 vCPUs (AMD EPYC), summing to 19 s.", "r²SCAN single point, 2 runs (64 atoms, spin-polarised): 28 s (3×3×3 k-mesh) and 96 s (6×6×6 k-mesh) on 16 vCPUs (AMD EPYC).", "r²SCAN relaxation in a fixed cell, 2 runs (64 atoms, 3×3×3 k-mesh, spin-polarised): 29 s (4 steps) and 42 s (5 steps) on 16 vCPUs (AMD EPYC).", "r²SCAN single point (64 atoms, 3×3×3 k-mesh, spin-polarised): 92 s on 16 vCPUs (AMD EPYC).", "Together these used 79 vCPU-minutes.", "Its runs, timed or not, include those on the perfect crystal, but not any shared ones behind its elements' energies and its competing phases."]}}